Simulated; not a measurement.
{"formula": "ThTe2I2", "space_group": "C2/m", "property": "electric field gradients and quadrupole couplings", "method": {"name": "r²SCAN+rVV10", "program": "dft", "known_error": "In our tests on 74 crystals, 83 quadrupole couplings of various elements lay typically 10% from the measured ones, and within 25% four times in five, though small ones can be far off."}, "notes": ["The gradients are for atoms at rest. Vzz is the tensor's principal value of largest size. A coupling is the size of eQVzz/h, for the isotope's tabulated quadrupole moment Q (Stone, IAEA, INDC(NDS)-0833, 2021). A site's number counts its element's sites in the structure's order.", "Spin–orbit coupling is left out, which can move the gradients at and beside Th, Te and I. In our tests it moved some heavy elements' by next to nothing, and Bi's in Bi₂Se₃ by over half.", "We haven't compared a gradient at Th with measurement, so the known error doesn't cover it."], "caution": "Some of these results are doubtful; see the notes after them.", "values": {"sites": {"Th": {"Vzz_1e21_V_per_m2": -2.83, "asymmetry": 0.47, "isotope": "229Th", "quadrupole_coupling_size_MHz": 213, "highest_NQR_line_MHz": 61.3}, "Te1": {"Vzz_1e21_V_per_m2": 70.5, "asymmetry": 0.05}, "Te2": {"Vzz_1e21_V_per_m2": 73.0, "asymmetry": 0.08}, "I": {"Vzz_1e21_V_per_m2": -15.8, "asymmetry": 0.86, "Vzz_axis": "at 88° to its shortest bond (to Th)", "isotope": "127I", "quadrupole_coupling_size_MHz": 262, "highest_NQR_line_MHz": 71.0}}}, "structure": {"cell": {"a": 7.665, "b": 14.416, "c": 7.758, "beta": 110.69}, "sites": [["Th", "4g", 0, 0.1422, 0], ["Te", "4i", 0.1324, 0, 0.3424], ["Te", "4i", 0.3438, 0, 0.1214], ["I", "8j", 0.2294, 0.2081, 0.7451]], "relaxed_in": "r²SCAN+rVV10", "starting_structure": "a measured one from the Crystallography Open Database"}, "ground_state": {"method": "r²SCAN+rVV10", "program": "dft", "energy_above_hull_meV_per_atom": 0, "magnetic_order": "none"}, "notes_on_the_results": {"notes": ["By Löwdin's projections, I's p orbital along the axis of Vzz holds 1.84 electrons, and the two across it 1.69 each on average. These counts move charge from anions to cations, so they compare only between sites with like neighbours, and to about 0.03 electron. In our tests an imbalance of under 0.2 electron followed the gradient poorly.", "Where the asymmetry is near 1, Vzz's sign and axis say little.", "The remaining notes are on the crystal's structure and ground state.", "At its size, the gap in r²SCAN+rVV10 is typically 20 to 40% too narrow, by our tests, and can be under half the real one."]}, "run_times": {"this_property": ["r²SCAN+rVV10 single point with electric field gradients (10 atoms, 108 k-points): 18 s on 16 vCPUs (AMD EPYC).", "r²SCAN+rVV10 single point (10 atoms, 108 k-points): 16 s on 16 vCPUs (AMD EPYC).", "Together these used 9.1 vCPU-minutes."]}}